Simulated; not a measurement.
{"formula": "Tl2HgCl2F2", "space_group": "I4/mmm", "property": "band gap", "method": {"name": "HSE06, without phonons or spin–orbit coupling, but for the values that name the coupling", "program": "dft", "known_error": "In our tests on 150 semiconductors to which it gave 1 to 4 eV, HSE06 missed the measured gap by 0.3 eV on average, and was up to about 1 eV too narrow in ionic ones."}, "notes": ["HSE06's band edges were sought on its k-mesh, at points where the ground state's bands lie at or near their edges, and where its own levels pointed to a narrower gap. So a place that symmetry doesn't fix is usually taken from those bands, and is only rough.", "The change that spin–orbit coupling makes to the gap is from HSE06 made self-consistent with it.", "In our tests on five halides of Tl or Pb, HSE06's gap with the coupling was 0.4 to 1.0 eV narrower than the measured one.", "Coordinates of k are in the reciprocal axes of the conventional cell."], "structure": {"cell": {"a": 4.662, "c": 15.114}, "sites": [["Tl", "4e", 0, 0, 0.3773], ["Hg", "2a", 0, 0, 0], ["Cl", "4e", 0, 0, 0.1677], ["F", "4c", 0, 0.5, 0]], "relaxed_in": "r²SCAN+rVV10", "starting_structure": "a calculated one from the Alexandria database"}, "values": {"band_gap_eV": 2.98, "gap_type": "indirect", "valence_top_at": "zone-boundary point k = (0.5, 0, 0.5)", "conduction_bottom_at": "zone-boundary point k = (0, 0, 1)", "least_direct_gap_eV": 3.91, "least_direct_gap_at": "near k = (0.2, 0, 1)", "band_gap_with_spin_orbit_eV": 2.9, "least_direct_gap_with_spin_orbit_eV": 3.84}, "ground_state": {"method": "r²SCAN+rVV10", "program": "dft", "energy_above_hull_meV_per_atom": 11, "band_gap_eV": 2.26, "band_gap_with_spin_orbit_eV": 2.16, "magnetic_order": "none"}, "run_times": {"this_property": ["HSE06 single point with band energies, 2 runs (7 atoms): 14 s (32 k-points, bands at 2 k-points) and 15 s (75 k-points, bands at 5 k-points) on 16 vCPUs (Intel Xeon).", "HSE06+SOC single point with band energies (7 atoms, 32 k-points, bands at 2 k-points): 52 s on 16 vCPUs (Intel Xeon).", "Together these used 22 vCPU-minutes."]}}